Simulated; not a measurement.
{"material": "amorphous SiO₂/largely crystalline HfO₂ with an oxide layer of 75% La and 25% Tc", "family": "dipole layers between amorphous silica and largely crystalline hafnia", "design": {"dopant": "La", "codopant": "Tc", "share": 25}, "added_cations_1e14_per_cm2": {"La": 5.44, "Tc": 1.81}, "method": "Learned potentials made this structure. NEP89 quenched the two films, and PET-MAD relaxed them, and then, with every mass set to 25 u, melted the middle of the stack at 5000 K, held it at 3200 K for 4.5 ps, cooled it to 1400 K in 9 ps and then to 100 K, and relaxed it. r²SCAN at 500 eV (PAW, Γ point, dipole correction) then relaxed it for up to 12 steps, towards 0.12 eV/Å. Atoms tagged 0 stayed where the potentials put them, and those tagged 2 moved as one body. The undoped stacks' and crystalline oxides' values were calculated beforehand in the DFT code, with the same PAW files. A threshold shift is the vacuum step of a blank, which is the same stack with a layer of HfO₂, less this stack's. In trials with Tc alone, no chain of bonds joined the silica to the hafnia in 8 of 11 cells. The shift of such a cell is that of two separate faces with the oxide between them, and not of a bonded gate stack.", "check_against_measurements": "This method missed its check: for six elements, differences between mean shifts were 0.32 V off, where 0.25 was allowed and predicting no change gives 0.44. That supports a large change's direction, and not its size. The other quantities are unchecked. No measured shift was compared for Tc.", "limits": "There is no silicon channel, gate metal or fixed charge, and the layer was put at the interface by hand. The potentials have no explicit long-range electrostatics. PET-MAD's energies favour large dipoles more than r²SCAN's do, so it probably exaggerates differences between layers. The slab's free faces can set its gap. The melt's height is fixed by an assumed volume for each oxide, which the added thickness mostly repeats.", "note": "This is one small glass. Its step scatters from glass to glass by 0.6 to 1.2 V, depending on the layer, so only the mean of many is a prediction. A state's shares are as the DFT code divides it among the atoms, and another division would give other shares.", "zero_of_the_shifts": "The blank only adds HfO₂ to HfO₂, which should shift nothing, yet its vacuum step lies 0.26 ± 0.05 V from that of the stack with no layer, for an unknown cause. So the zero of these shifts is unsure by about that much, and those from the blank were mostly more negative than the measured ones.", "threshold_shift_of_all_cells_V": {"mean": -0.511, "standard_error": 0.071, "cells": 113, "mean_from_the_stack_with_no_layer": -0.247}, "r2SCAN": {"vacuum_step_hafnia_less_silica_eV": 0.927, "slab_gap_eV": 1.39, "highest_filled_state_shares": {"O": 0.96, "Si": 0.0, "Hf": 0.04, "Tc": 0.0, "La": 0.0}, "lowest_empty_state_shares": {"O": 0.46, "Si": 0.0, "Hf": 0.0, "Tc": 0.51, "La": 0.03}, "threshold_shift_V": -2.156, "largest_force_left_eV_per_angstrom": 0.899, "dopants": {"La": {"effective_coordination_number": 5.29, "oxygen_bond_angstrom": 2.413, "share_of_its_oxygens_on_Si": 0.23, "share_of_its_oxygens_on_Hf": 0.65}, "Tc": {"effective_coordination_number": 3.99, "oxygen_bond_angstrom": 1.728, "share_of_its_oxygens_on_Si": 0.0, "share_of_its_oxygens_on_Hf": 0.12}}, "Si_O_Si_bridges": 44, "oxygens_on_one_Si": 7, "O_O_bonds": 0}, "structure_from_the_learned_potentials": {"cell_angstrom": [10.5, 10.5, 30.0], "elements": "O Si O O Si Si O O O O O Si O Si O Si O O Si O O O O Si Si O Si O Si O Si O O O Si Si O O Si O O O Si O Si O Si Si Si O O O Si Si O O O Si O O O O O O O Si O O O O O O O O O Hf Hf O O O O O O O O Hf O O O O O O O Hf O O O O O O Hf Hf O O O O Hf O Hf Hf O O O Hf Hf O O O O Hf O O O Hf O Hf O O O Hf Hf Hf O Hf O Hf O Hf Hf Hf Hf O O Hf O Tc O O O O O Tc O O O O La O La La La La O O O O O La", "tags": "100000110010011000101101101111001010101110010001001100001110001000001010212211122222122112221212211112211111122111121221112122222222221111221111111111111111111111111111", "positions_angstrom": [[8.37, 9.078, 9.491], [5.124, 1.172, 6.14], [5.323, 3.706, 8.478], [8.865, 1.651, 5.842], [7.66, 2.62, 6.361], [10.136, 1.412, 6.813], [8.411, 4.94, 12.049], [3.92, 0.561, 10.189], [8.237, 4.099, 6.109], [4.528, 6.225, 8.484], [10.322, 6.484, 12.736], [8.641, 9.618, 7.969], [7.549, 8.554, 5.118], [4.968, 1.253, 11.195], [4.372, 2.648, 11.754], [0.167, 6.698, 8.504], [8.772, 8.165, 7.267], [3.753, 8.69, 8.945], [2.957, 10.079, 9.365], [9.89, 0.076, 7.691], [8.574, 3.865, 9.742], [6.211, 8.752, 16.848], [0.75, 8.021, 7.707], [9.898, 7.551, 11.569], [1.158, 10.194, 11.893], [2.434, 0.303, 8.003], [7.565, 7.75, 10.092], [6.039, 8.102, 9.755], [4.482, 4.212, 11.294], [3.499, 4.386, 9.967], [5.025, 7.752, 8.528], [9.002, 6.321, 5.299], [6.226, 1.717, 10.152], [10.246, 2.674, 7.841], [10.027, 2.066, 13.402], [6.013, 2.256, 8.674], [8.519, 1.954, 12.911], [3.163, 4.462, 7.08], [9.113, 2.518, 9.107], [10.332, 3.717, 13.508], [5.672, 0.283, 12.211], [3.552, 1.296, 5.759], [1.809, 5.321, 6.778], [2.201, 9.695, 12.964], [9.44, 5.14, 6.327], [1.423, 5.681, 8.331], [2.34, 0.419, 6.393], [9.418, 5.111, 13.308], [8.935, 7.883, 5.659], [7.305, 10.165, 7.245], [1.639, 9.986, 10.341], [2.862, 6.507, 14.267], [4.047, 4.688, 8.472], [1.264, 8.144, 6.158], [5.156, 1.198, 7.777], [0.493, 4.634, 6.058], [4.001, 5.222, 12.399], [7.629, 4.832, 10.665], [6.086, 4.459, 10.909], [9.471, 5.82, 7.805], [0.996, 1.225, 5.988], [10.416, 8.448, 5.255], [7.686, 6.189, 9.752], [2.024, 6.709, 5.912], [6.22, 2.295, 5.649], [6.49, 9.203, 6.197], [7.465, 2.416, 7.965], [5.609, 8.139, 7.052], [10.356, 7.076, 10.067], [2.268, 9.375, 5.871], [9.045, 1.228, 9.95], [5.518, 10.246, 5.462], [4.598, 5.047, 24.832], [3.171, 5.22, 21.201], [7.082, 10.296, 23.065], [8.557, 3.296, 24.451], [9.581, 3.388, 20.593], [3.623, 8.698, 20.006], [8.241, 7.826, 11.597], [1.832, 3.293, 23.066], [4.6, 8.545, 24.829], [7.079, 3.297, 23.069], [9.804, 3.305, 22.864], [4.6, 1.546, 24.829], [5.745, 8.508, 21.344], [5.967, 5.047, 23.359], [4.557, 10.298, 22.872], [7.789, 9.834, 14.408], [8.531, 3.375, 18.723], [1.832, 6.793, 23.068], [2.158, 1.541, 24.879], [9.852, 1.548, 24.818], [0.472, 5.015, 21.228], [0.719, 5.044, 23.351], [8.696, 5.564, 14.641], [7.412, 8.547, 24.88], [2.157, 5.041, 24.881], [5.756, 1.573, 21.311], [6.139, 10.377, 19.224], [0.525, 1.652, 21.197], [9.899, 10.204, 20.62], [0.722, 8.542, 23.349], [4.554, 6.798, 22.873], [5.832, 7.167, 19.125], [2.612, 10.306, 15.536], [0.655, 0.03, 19.154], [1.756, 1.65, 19.563], [8.623, 1.393, 20.305], [4.456, 6.871, 20.69], [0.722, 1.542, 23.348], [7.413, 1.545, 24.879], [0.171, 5.463, 16.625], [3.319, 1.246, 20.708], [7.396, 1.533, 18.677], [7.2, 8.66, 18.58], [2.158, 8.544, 24.879], [8.662, 8.532, 20.167], [7.081, 6.796, 23.069], [1.835, 10.294, 23.063], [1.972, 5.048, 19.698], [5.885, 2.908, 19.066], [4.191, 2.02, 16.008], [9.851, 5.048, 24.825], [4.592, 3.156, 20.698], [9.852, 8.545, 24.82], [8.558, 6.794, 24.453], [4.552, 3.302, 22.874], [9.805, 6.797, 22.864], [7.41, 5.046, 24.882], [3.303, 3.292, 24.458], [8.558, 10.295, 24.449], [5.969, 1.546, 23.358], [9.808, 10.297, 22.864], [3.304, 10.292, 24.455], [3.447, 0.331, 18.115], [9.761, 6.872, 20.785], [0.46, 1.131, 12.354], [10.404, 7.208, 17.341], [3.304, 6.792, 24.458], [5.97, 8.547, 23.357], [4.765, 10.229, 20.749], [4.734, 4.254, 14.687], [8.011, 1.822, 16.707], [8.803, 0.088, 15.877], [10.156, 1.415, 14.927], [2.959, 1.076, 16.624], [4.959, 6.595, 15.831], [1.728, 7.906, 16.736], [0.471, 6.63, 19.197], [9.77, 8.675, 15.859], [5.877, 6.628, 13.461], [4.501, 5.854, 14.242], [5.685, 4.995, 20.989], [3.065, 3.343, 19.309], [8.531, 5.224, 20.564], [8.44, 10.182, 17.904], [6.888, 5.079, 18.907], [1.551, 2.017, 17.1], [7.316, 7.562, 15.227], [3.865, 8.118, 17.646], [1.316, 8.272, 14.494], [7.887, 0.107, 11.96], [3.355, 6.27, 18.904], [10.4, 9.044, 12.012], [8.324, 7.069, 17.705], [0.448, 8.541, 21.296], [0.543, 3.387, 19.183], [9.918, 3.403, 16.759]]}, "structure_after_r2SCAN": {"cell_angstrom": [10.5, 10.5, 30.0], "elements": "O Si O O Si Si O O O O O Si O Si O Si O O Si O O O O Si Si O Si O Si O Si O O O Si Si O O Si O O O Si O Si O Si Si Si O O O Si Si O O O Si O O O O O O O Si O O O O O O O O O Hf Hf O O O O O O O O Hf O O O O O O O Hf O O O O O O Hf Hf O O O O Hf O Hf Hf O O O Hf Hf O O O O Hf O O O Hf O Hf O O O Hf Hf Hf O Hf O Hf O Hf Hf Hf Hf O O Hf O Tc O O O O O Tc O O O O La O La La La La O O O O O La", "tags": "100000110010011000101101101111001010101110010001001100001110001000001010212211122222122112221212211112211111122111121221112122222222221111221111111111111111111111111111", "positions_angstrom": [[8.376, 9.088, 9.482], [5.124, 1.172, 6.14], [5.323, 3.706, 8.478], [8.865, 1.651, 5.842], [7.66, 2.62, 6.361], [10.136, 1.412, 6.813], [8.533, 4.917, 11.999], [3.86, 0.605, 10.207], [8.237, 4.099, 6.109], [4.528, 6.225, 8.484], [10.406, 6.469, 12.67], [8.641, 9.618, 7.969], [7.549, 8.554, 5.118], [4.926, 1.301, 11.215], [4.364, 2.717, 11.747], [0.167, 6.698, 8.504], [8.772, 8.165, 7.267], [3.753, 8.69, 8.945], [2.983, 10.071, 9.341], [9.89, 0.076, 7.691], [8.608, 3.894, 9.689], [7.002, 8.661, 16.427], [0.75, 8.021, 7.707], [9.966, 7.574, 11.551], [1.281, 10.135, 11.722], [2.434, 0.303, 8.003], [7.588, 7.772, 10.114], [6.058, 8.1, 9.744], [4.532, 4.304, 11.348], [3.544, 4.441, 9.994], [5.025, 7.752, 8.528], [9.002, 6.321, 5.299], [6.191, 1.716, 10.148], [10.246, 2.674, 7.841], [10.422, 2.089, 13.018], [6.013, 2.256, 8.674], [8.854, 2.028, 12.78], [3.163, 4.462, 7.08], [9.114, 2.524, 9.096], [10.791, 3.721, 12.965], [5.65, 0.337, 12.223], [3.552, 1.296, 5.759], [1.809, 5.321, 6.778], [2.437, 9.759, 12.718], [9.44, 5.14, 6.327], [1.423, 5.681, 8.331], [2.34, 0.419, 6.393], [9.699, 4.962, 13.118], [8.935, 7.883, 5.659], [7.305, 10.165, 7.245], [1.642, 9.789, 10.179], [3.981, 6.57, 14.73], [4.047, 4.688, 8.472], [1.264, 8.144, 6.158], [5.156, 1.198, 7.777], [0.493, 4.634, 6.058], [4.18, 5.384, 12.437], [7.677, 4.837, 10.659], [6.151, 4.438, 10.902], [9.471, 5.82, 7.805], [0.996, 1.225, 5.988], [10.416, 8.448, 5.255], [7.714, 6.214, 9.778], [2.024, 6.709, 5.912], [6.22, 2.295, 5.649], [6.49, 9.203, 6.197], [7.465, 2.416, 7.965], [5.609, 8.139, 7.052], [10.362, 7.075, 10.045], [2.268, 9.375, 5.871], [9.002, 1.221, 9.899], [5.518, 10.246, 5.462], [5.677, 5.08, 24.145], [4.222, 5.118, 20.519], [8.162, 10.329, 22.378], [9.636, 3.329, 23.765], [10.597, 3.404, 19.935], [4.604, 8.725, 19.413], [8.322, 7.878, 11.592], [2.912, 3.326, 22.379], [5.679, 8.578, 24.142], [8.159, 3.33, 22.382], [10.884, 3.338, 22.177], [5.68, 1.579, 24.142], [6.885, 8.6, 20.562], [7.047, 5.08, 22.672], [5.637, 10.331, 22.185], [8.394, 9.89, 14.116], [9.513, 3.403, 18.114], [2.912, 6.826, 22.381], [3.237, 1.574, 24.192], [10.932, 1.581, 24.131], [1.522, 5.004, 20.557], [1.798, 5.076, 22.664], [9.156, 5.058, 14.597], [8.491, 8.58, 24.193], [3.236, 5.074, 24.194], [6.794, 1.611, 20.607], [6.977, 10.461, 18.542], [1.565, 1.665, 20.52], [10.908, 10.243, 19.961], [1.801, 8.575, 22.662], [5.633, 6.831, 22.187], [6.714, 7.093, 18.511], [3.918, 10.102, 14.957], [1.563, 0.133, 18.423], [2.78, 1.661, 18.889], [9.619, 1.439, 19.734], [5.418, 6.84, 20.051], [1.802, 1.575, 22.661], [8.492, 1.578, 24.192], [1.036, 5.723, 15.799], [4.301, 1.334, 20.12], [8.296, 1.58, 18.175], [7.991, 8.683, 18.279], [3.237, 8.577, 24.193], [9.661, 8.539, 19.568], [8.161, 6.829, 22.383], [2.914, 10.326, 22.376], [2.953, 5.011, 19.035], [6.828, 2.99, 18.413], [5.529, 1.784, 15.459], [10.93, 5.081, 24.138], [5.563, 3.214, 20.044], [10.932, 8.578, 24.133], [9.638, 6.827, 23.766], [5.632, 3.334, 22.187], [10.884, 6.83, 22.177], [8.49, 5.079, 24.195], [4.382, 3.325, 23.771], [9.638, 10.327, 23.763], [7.049, 1.578, 22.671], [10.888, 10.33, 22.177], [4.384, 10.325, 23.768], [4.238, 0.456, 17.537], [10.764, 6.881, 20.144], [0.679, 1.14, 11.904], [11.222, 7.298, 16.829], [4.384, 6.825, 23.771], [7.05, 8.579, 22.67], [5.694, 10.301, 20.118], [5.472, 3.996, 14.147], [8.848, 1.828, 16.23], [9.598, 0.092, 15.473], [10.833, 1.495, 14.485], [4.106, 1.025, 15.885], [6.334, 5.943, 15.785], [2.455, 8.178, 16.265], [1.428, 6.55, 18.542], [10.522, 8.633, 15.27], [6.499, 6.576, 13.234], [5.422, 5.678, 14.264], [6.718, 5.04, 20.35], [4.057, 3.345, 18.596], [9.566, 5.237, 19.933], [9.289, 10.135, 17.432], [7.861, 5.11, 18.228], [2.746, 2.098, 15.887], [8.198, 7.529, 14.946], [4.688, 8.161, 17.064], [2.143, 7.996, 14.076], [7.907, 0.21, 11.998], [4.246, 6.323, 18.303], [10.565, 9.004, 11.981], [9.174, 7.111, 17.225], [1.483, 8.581, 20.589], [1.538, 3.368, 18.44], [10.775, 3.52, 16.122]]}, "run_times": ["melt and quench of 2 cells with the learned potential PET-MAD, 64 runs (168 atoms): 2,134 to 11,784 s each on 4 vCPUs (AMD EPYC, Intel Xeon).", "r²SCAN relaxation, 128 runs (168 atoms): 155 to 1,141 s each on 16 vCPUs (AMD EPYC, Intel Xeon).", "HSE06 single point, 4 runs (168 atoms): 984 to 2,833 s each on 16 vCPUs (AMD EPYC, Intel Xeon)."]}